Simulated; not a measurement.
{"formula": "Tb3CuSnS7", "space_group": "P6_3", "property": "doping limits", "method": {"name": "r²SCAN supercells of the charged native defects, at one k-point, corrected for their size, and set against HSE06's band edges", "program": "VASP 6.6.1, with our DFT code for the band edges and the permittivity, and pydefect 0.10.1 for the correction", "known_error": "Where two crystals' limits differed by 0.75 eV or more, the one with the lower value had reached the higher measured carrier density in 26 of 26 p-type pairs, mostly against three oxides, and 36 of 47 n-type ones, and in wide gaps the limits can be too hopeful by 0.7 eV or more."}, "notes": ["The limits are from vacancies of Tb, Cu, Sn and S; the vacancy of a whole SnS₄ ion; interstitial Tb, Cu, Sn and S; the antisites S on Tb, S on Cu, S on Sn, Tb on S, Tb on Cu, Cu on S, Sn on Tb, Sn on Cu, Tb on Sn, Cu on Tb, Cu on Sn and Sn on S. Net charges are in brackets, with any spin. With its electrons paired, each is taken at its usual charges, or, if it has none, at growing charges of both signs, up to one that is too great for it, and beyond 4 only as far as its ions' full charges lead. Unpaired electrons are tried where one of those states has a level for them. A listed state needn't be the defect's stable one anywhere in the gap, and at a high charge may include carriers that the host traps beside it. No molecular ion was calculated as an interstitial. The supercell has 48 atoms, and its images lie 9.8 Å apart. There, at one mean-value k-point, away from Γ, VASP relaxed 136 defect structures with PBEsol, and then, with r²SCAN, each defect's best at each charge that it held. A relaxation stops, often at its first step in the second functional, once it is predicted to gain under 4 meV more in the first or 8 meV in the second, and that gain is counted. One that runs out of steps may have up to 50 meV left. The size correction (after Kumagai and Oba) uses a static permittivity of 14.5 to 15.6 by axis.", "A limit is the Fermi level at which the first of these native defects costs nothing, and says nothing of whether a dopant dissolves or is shallow.", "The remaining notes are on the crystal's structure and ground state.", "Tb is calculated as trivalent, with its 4f electrons held in the core, so their moment and levels are left out. Its PAW file is pslibrary's, regenerated with an added f projector that was set by agreement with VASP.", "r²SCAN puts Cu's and Ag's filled d levels too high, so such a compound's gap is typically 0.6 to 1.1 eV too narrow, and can close.", "The ground state's values with spin–orbit coupling are our DFT code's without it, plus the changes that VASP finds in r²SCAN, since our DFT code can't add it with our PAW files that hold 4f electrons in the core."], "values": {"host_band_gap_eV": 2.56, "p_type_limit_above_valence_band_eV": 0.43, "n_type_limit_below_conduction_band_eV": 0.82, "growth_for_these_limits": "the only one that competing phases leave"}, "structure": {"cell": {"a": 9.756, "c": 6.251}, "sites": [["Tb", "6c", 0.1522, 0.3601, 0], ["Cu", "2a", 0, 0, 0.1122], ["Sn", "2b", "1/3", "2/3", 0.4342], ["S", "2b", "1/3", "2/3", 0.815], ["S", "6c", 0.0829, 0.5615, 0.2555], ["S", "6c", 0.1152, 0.2604, 0.5802]], "relaxed_in": "r²SCAN", "starting_structure": "a calculated one from the Materials Project"}, "ground_state": {"method": "r²SCAN", "program": "our DFT code", "energy_above_hull_meV_per_atom": 1, "magnetic_order_without_4f_moments": "none"}, "notes_on_the_results": {"notes": ["Aligned by the mean electrostatic potential, HSE06's valence-band top lies 0.52 eV below r²SCAN's, and its conduction-band bottom 0.17 eV above r²SCAN's, whose gap is 1.88 eV with the supercell's settings. These values leave out spin–orbit coupling, which hardly changes the ground state's gap. The 4f electrons of Tb are held in the core, so any band edge, level or trapping that they would bring is left out. HSE06 can make a gap this wide too narrow, and both limits too hopeful. In our tests the limits were up to 0.7 eV too hopeful in main-group oxides and nitrides, and the gaps fell shortest in salts, while those of titanates and a tantalate were about right. The chemical potentials are bounded by the crystal's competing phases, calculated in our DFT code with r²SCAN at 0 K. Any lower form of its own formula is ignored. These energies put the crystal 1 meV per atom above its competing phases of other formulas, which is within the functional's error, so it is taken as level with them, which narrows the chemical potentials' range or fixes them.", "p-type limit: 0.43 eV, counted from the valence-band top into the gap. With the Fermi level there, Sn on Cu (3+) costs nothing. This is with chemical potentials, counted from the elements at 0 K, of −5.28 eV for Tb, −0.34 eV for Cu, −0.49 eV for Sn and −0.49 eV for S, in equilibrium with solid SnS₂ from the Materials Project, solid Sn₂S₃ from the Materials Project, solid Tb₂S₃ from the Materials Project and solid Cu₃SnS₄ from Alexandria. The limit depends on how stable solid Cu₃SnS₄ really is, for which only a predicted structure was used.", "In that growth, with the Fermi level at the valence-band top, the formation energies, in the order in which the donors would pin it, are −1.29 eV for Sn on Cu (3+), −0.36 eV for Sn on Cu (2+, spin 1/2), −0.36 eV for Tb on Cu (2+), −0.26 eV for the S vacancy (2+), −0.02 eV for interstitial Cu (+), 0.67 eV for interstitial Sn (4+), 0.89 eV for the SnS₄ vacancy (4+), 0.92 eV for S on Cu (3+), 0.35 eV for Sn on Tb (+), 2.00 eV for Tb on S (5+), 1.40 eV for Cu on S (3+), 1.79 eV for Tb on S (3+), 1.84 eV for interstitial Sn (3+, spin 1/2), 1.92 eV for interstitial Tb (3+), 1.35 eV for interstitial Sn (2+), 2.86 eV for Tb on S (4+, spin 1/2), 1.45 eV for S on Cu (2+, spin 1/2), 0.79 eV for the S vacancy (+, spin 1/2), 0.80 eV for Sn on Cu (+), 0.89 eV for Cu on S (+), 2.51 eV for S on Sn (2+), 2.65 eV for Cu on S (2+, spin 1/2), 2.81 eV for interstitial Tb (2+, spin 1/2), 2.97 eV for Tb on S (2+, spin 1/2), 1.85 eV for S on Cu (+), 2.79 eV for interstitial Sn (+, spin 1/2), 2.90 eV for S on Tb (+), 3.06 eV for S on Sn (+, spin 1/2) and 3.94 eV for Tb on S (+). Where a defect costs more at a greater charge, by these energies it never takes that charge with the Fermi level in the gap. For a lower form of Sn on Tb (+) there is only a rough estimate from PBEsol, by which it would pin the Fermi level later. Sn on Cu (3+) has 6 S at 2.41 to 2.87 Å and 1 Cu at 2.55 Å, where Cu had 3 S at 2.21 Å, and lies 1.0 Å off the site.", "n-type limit: 0.82 eV, counted from the conduction-band bottom into the gap. With the Fermi level there, the Cu vacancy (−) costs nothing. This is in the same growth. The limit depends on how stable solid Cu₃SnS₄ really is, for which only a predicted structure was used.", "In that growth, with the Fermi level at the conduction-band bottom, the formation energies, in the order in which the acceptors would pin it, are −0.82 eV for the Cu vacancy (−), −0.71 eV for Sn on Tb (−), −1.89 eV for Cu on Sn (3−), −1.81 eV for the Tb vacancy (3−), −0.94 eV for Cu on Tb (2−), −0.87 eV for Cu on Sn (2−, spin 1/2), −1.21 eV for the Sn vacancy (4−), −0.48 eV for the Tb vacancy (2−, spin 1/2), −0.52 eV for S on Tb (3−), −0.50 eV for S on Tb (5−), −0.24 eV for S on Tb (4−, spin 1/2), −0.09 eV for the Sn vacancy (3−, spin 1/2), 0.12 eV for Tb on Sn (−), 0.30 eV for the S vacancy (2−), 0.33 eV for S on Tb (2−, spin 1/2), 1.15 eV for Cu on S (4−, spin 1/2), 1.03 eV for interstitial S (3−, spin 1/2), 1.09 eV for Cu on S (3−), 0.44 eV for Cu on Tb (−, spin 1/2), 1.07 eV for interstitial S (2−), 2.22 eV for Sn on S (2−), 1.64 eV for S on Tb (−), 1.65 eV for interstitial S (−, spin 1/2), 2.30 eV for Cu on S (−) and 3.06 eV for Sn on S (−, spin 1/2). Where a defect costs more at a greater charge, by these energies it never takes that charge with the Fermi level in the gap. For Tb on S (−) and Tb on S (3−) there is only a rough estimate from PBEsol, by which each would pin the Fermi level later. Around the Cu vacancy (−), its 3 nearest S (at first 2.21 Å away) move by under 0.05 Å on average.", "S on Tb (3+), S on Tb (2+) and Tb on Cu (3+) are left out, since each doesn't hold that charge here, and takes electrons from the valence band or from distant atoms. The S vacancy (−) and Cu on S (2−) are left out, since each doesn't hold that charge here, and gives electrons to the conduction band or to distant atoms. Whether a defect holds a charge was tested only in PBEsol or r²SCAN, so a state that is left out might be held with the Fermi level between r²SCAN's band edge and HSE06's. The p-type limit lies beyond r²SCAN's own band edge, so such a state could pin the Fermi level sooner. A hole or an electron in a wide orbital that is made of a band's own states is taken to move with that band's edge from r²SCAN to HSE06. The formation energies above include that change, which is 0.52 eV for interstitial Sn (3+, spin 1/2), 0.52 eV for S on Sn (+, spin 1/2) and 0.17 eV for S on Tb (4−, spin 1/2)."]}, "run_times": {"this_property": ["Our DFT code, r²SCAN single point (24 atoms, 36 k-points): 23 s on 4 vCPUs (AMD EPYC).", "Our DFT code, HSE06 single point with band energies (24 atoms, 36 k-points, bands at 1 k-point): 4.8 min on 16 vCPUs (AMD EPYC).", "Our DFT code, r²SCAN single point with band energies (24 atoms, 45 k-points, bands at 4 k-points): 35 s on 4 vCPUs (AMD EPYC).", "Our DFT code, r²SCAN DFPT Γ-point phonons, permittivity and Born charges with their ground state (24 atoms, 45 k-points, 288-point k-mesh for the field's response in a reduced basis): 32 min on 16 vCPUs (AMD EPYC).", "pydefect, finite-size charge corrections, 190 runs: 2 to 3 s each on 4 vCPUs, summing to 6.8 min.", "Its runs, timed or not, include those on the perfect crystal, and any on an element, but not those behind its hull of competing phases."]}}